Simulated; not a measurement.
{"formula": "AcNpTiO6", "space_group": "P312", "property": "electric field gradients and quadrupole couplings", "method": {"name": "r²SCAN+U (U = 1 eV on Np and 1.4 eV on Ti)", "program": "dft", "known_error": "In our tests on 74 crystals, none a known magnet or with a U, 83 quadrupole couplings lay typically 10% from the measured ones, but small ones can be far off, and in four salts with nearly degenerate d orbitals Fe's Mössbauer splittings were mostly 1.6 to 3 times too large."}, "notes": ["The gradients are for atoms at rest. Vzz is the tensor's principal value of largest size. A coupling is the size of eQVzz/h, for the isotope's tabulated quadrupole moment Q (Stone, IAEA, INDC(NDS)-0833, 2021).", "Spin–orbit coupling is left out, which can move the gradients at and beside Np. In our tests it moved some heavy elements' by next to nothing, and Bi's in Bi₂Se₃ by over half.", "We haven't compared a gradient at Ac with measurement, so the known error doesn't cover it.", "The gradients are those of the magnetic state, whose order, uneven filling of the orbitals or slight distortion can give a site a gradient or an asymmetry that the structure's symmetry forbids. Where it makes a site's atoms differ, the largest is given. An NQR line leaves out the hyperfine field of that order, which would split it.", "The remaining notes are on the crystal's structure and ground state.", "The ground state's moments on neptunium are the spins alone, without the orbital moments that spin–orbit coupling brings. The real moments on neptunium, and their order, may be quite different, or they may vanish.", "With spin–orbit coupling a gap in r²SCAN+U is usually too narrow, so it needn't be nearer the real one than the gap without.", "r²SCAN+U can choose the wrong magnetic order, or give one to a crystal that really has none."], "caution": "The crystal's structure or ground state is in some doubt; see the notes after the results.", "structure": {"cell": {"a": 5.484, "c": 5.277}, "sites": [["Ac", "1a", 0, 0, 0], ["Np", "1d", "1/3", "2/3", 0.5], ["Ti", "1f", "2/3", "1/3", 0.5], ["O", "6l", 0.3823, 0.0207, 0.2904]], "relaxed_in": "r²SCAN+U (U = 1 eV on Np and 1.4 eV on Ti)", "starting_structure": "a calculated one from the Alexandria database"}, "values": {"sites": {"Ac": {"Vzz_1e21_V_per_m2": -10.2, "asymmetry": 0.0}, "Np": {"Vzz_1e21_V_per_m2": null}, "Ti": {"Vzz_1e21_V_per_m2": 0.2, "asymmetry": 0.0, "Vzz_axis": "along c", "isotope": "49Ti", "quadrupole_coupling_size_MHz": 1.22, "highest_NQR_line_MHz": 0.26}, "O": {"Vzz_1e21_V_per_m2": 1.58, "asymmetry": 0.58, "isotope": "17O", "quadrupole_coupling_size_MHz": 0.976, "highest_NQR_line_MHz": 0.277}}}, "ground_state": {"method": "r²SCAN+U", "program": "dft", "energy_above_hull_meV_per_atom": 69, "magnetic_order": "ferromagnetic", "kind_of_order_is_decided_in_this_method": false}, "notes_on_the_results": {"notes": ["In 10²¹ V/m², Vzz comes out as +53.7 (asymmetry 0.00) at Np. That isn't given as a value, since the f shell may be partly filled, and this calculation can't be relied on for which of its orbitals are filled.", "The remaining notes are on the crystal's structure and ground state.", "The magnetic order is undecided, since the lowest states are too close to rank with confidence.", "The gap depends on the order: in r²SCAN+U and on the same k-points, another state, with opposed spins and no net moment, has a gap that is 0.10 eV wider.", "The electrons with a U may settle in several states, and this is the lowest that a search found in this cell."]}, "run_times": {"this_property": ["r²SCAN+U single point with electric field gradients (9 atoms, 392 k-points, spin-polarised): 49 s on 4 vCPUs (Intel Xeon)."]}}